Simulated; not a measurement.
{"formula": "SnC2O4", "space_group": "C2/c", "property": "Bader charges", "method": {"name": "r²SCAN+rVV10, with Bader's analysis of the density", "program": "our DFT code", "known_error": "In our tests on over 100 crystals, our DFT code's and VASP's mean charges of an element differed by 0.01 e in the median, and by about 0.3 e at most, in perchlorates, where our DFT code's match a calculation with all the electrons."}, "notes": ["A Bader charge is not an oxidation state: in a salt it's usually smaller, and in an alloy it also counts how the atoms share the space.", "Our own script averages the atoms' charges, and gives any maximum of the density on a bond between two like atoms of a non-metal or metalloid to those atoms.", "The values leave out spin–orbit coupling.", "The remaining notes are on the crystal's structure and ground state.", "The gap in r²SCAN+rVV10 is typically 20 to 30% too narrow, by our tests."], "structure": {"cell": {"a": 10.261, "b": 5.421, "c": 8.166, "beta": 124.76}, "sites": [["Sn", "4e", 0, 0.1245, 0.25], ["C", "8f", 0.1975, 0.2979, 0.0327], ["O", "8f", 0.066, 0.1904, 0.9596], ["O", "8f", 0.2481, 0.4735, 0.152]], "relaxed_in": "r²SCAN+rVV10", "starting_structure": "a calculated one from the Materials Project"}, "values": {"mean_charges_e": {"Sn": 1.51, "C": 1.75, "O": -1.25}, "mean_basin_volumes_Å3": {"Sn": 23.6, "C": 4.9, "O": 15.0}}, "ground_state": {"method": "r²SCAN+rVV10", "program": "our DFT code", "energy_above_hull_meV_per_atom": 170, "magnetic_order": "none"}, "run_times": {"this_property": ["Our DFT code, r²SCAN+rVV10 single point with Bader charges (14 atoms, 240 k-points): 6 s on 16 vCPUs (AMD EPYC)."]}}